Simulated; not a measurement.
{"formula": "PdCrTe4", "space_group": "C2/m", "property": "one free layer's structure and bands, and the energy to peel it off the crystal", "method": {"name": "r²SCAN+rVV10", "program": "dft", "known_error": "Layers with moments or a Hubbard U are all but untested against measurement, and in our tests of r²SCAN+rVV10 on others its exfoliation energies lay within the wide scatter of measurements for three crystals and 35% under the one measurement for a fourth, and of gapless layers only graphene has been compared, whose work function it put 0.3 eV too low."}, "notes": ["Energies are for each Å² that the layer has in the crystal.", "The layer's values leave out spin–orbit coupling.", "The free layer keeps the order of spins that it has within the crystal, and no other was tried.", "r²SCAN can give a metal moments that the real one lacks, so the layer's may be false, and so may the bands that it has with them.", "The shortest contact between the crystal's layers is Te–Te.", "The layer was relaxed with about 14 Å of vacuum between its images, keeping its symmetry, and wasn't tested for distortions or unstable vibrations. Its cell is converged to about 0.3% by its stress, with any steps made between relaxations in fixed cells.", "The space group and the ground state are the bulk crystal's, as are the sizes of the errors in the later notes, though their warnings about the method hold for the layer too.", "The remaining notes are on the crystal's structure and ground state.", "r²SCAN+rVV10 can give a metal moments that are too large, or that the real one lacks, and can choose the wrong order."], "caution": "Some of these results are doubtful; see the notes after them.", "structure": {"free_layer": {"layer_group_in_its_standard_setting": "p2/m11", "cell": {"a": 3.783, "b": 12.958, "gamma": 90.0}, "columns": ["element", "x", "y", "height_Å", "moment_within_its_sphere_μB"], "atoms": [["Pd", 0.0, 0.0, 0.0, 0.0], ["Pd", 0.0, 0.5, 0.0, 0.0], ["Cr", 0.5, 0.25, 0.0, -2.98], ["Cr", 0.5, 0.75, 0.0, 2.98], ["Te", 0.0, 0.1676, -1.619, 0.12], ["Te", 0.0, 0.6675, -1.619, -0.12], ["Te", 0.5, 0.4183, -1.575, 0.05], ["Te", 0.5, 0.9183, -1.575, -0.05], ["Te", 0.5, 0.0817, 1.575, 0.05], ["Te", 0.5, 0.5817, 1.575, -0.05], ["Te", 0.0, 0.3324, 1.619, 0.12], ["Te", 0.0, 0.8325, 1.619, -0.12]], "relaxed_in": "r²SCAN+rVV10"}, "bulk_crystal": {"cell": {"a": 13.036, "b": 3.984, "c": 6.889, "beta": 121.29}, "sites": [["Pd", "2a", 0, 0, 0], ["Cr", "2d", 0, 0.5, 0.5], ["Te", "4i", 0.1269, 0, 0.459], ["Te", "4i", 0.3713, 0, 0.0409]], "relaxed_in": "r²SCAN+rVV10", "starting_structure": "a calculated one from the Alexandria database"}}, "values": {"exfoliation_energy_meV_per_Å2": 28.1, "exfoliation_energy_meV_per_atom": 129, "exfoliation_energy_without_relaxing_the_layer_meV_per_Å2": 37.6, "exfoliation_energy_from_a_better_stacking_meV_per_Å2": 28.9, "layer_band_gap_eV": 0.0, "layer_states_at_fermi_level_per_eV_per_atom": 0.25, "layer_work_function_eV": 5.22, "layer_magnetic_order": "antiferromagnetic", "layer_thickness_between_outermost_nuclei_Å": 3.24, "layer_strain_when_freed_percent": {"least": -5.9, "greatest": -5.1}, "layer_spacing_in_the_crystal_Å": 5.57, "shortest_contact_between_layers_Å": 3.53}, "ground_state": {"method": "r²SCAN+rVV10", "program": "dft", "energy_above_hull_meV_per_atom": 23, "magnetic_order": "antiferromagnetic"}, "notes_on_the_results": {"notes": ["By an estimate from runs of rigid layers, the crystal would gain 0.8 meV/Å² by sliding its layers to another stacking.", "The cell given is the layer's magnetic one, with 2 times the area of its chemical cell.", "The layer's energy falls unusually far as it relaxes. That may mean that its electrons have settled in another state than the crystal's, and then its values are false."]}, "run_times": {"this_property": ["r²SCAN+rVV10 single point, 13 runs (12 atoms, spin-polarised): from 30 s (75 k-points, cell with vacuum) to 2.2 min (672 k-points) on 16 vCPUs, summing to 20 min.", "r²SCAN+rVV10 relaxation in a fixed cell, 8 runs (12 atoms, 56 k-points, spin-polarised, cell with vacuum): from 37 s (4 steps) to 50 s (5 steps) on 16 vCPUs (AMD EPYC), summing to 5.9 min.", "r²SCAN+rVV10 single point with band energies (12 atoms, 75 k-points, bands at 104 k-points, spin-polarised, cell with vacuum): 88 s on 16 vCPUs (AMD EPYC).", "Together these used 7.2 vCPU-hours."]}}